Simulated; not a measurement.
{"formula": "KNaRuCl6", "space_group": "P-31c", "property": "Mössbauer parameters", "of": {"nucleus": "99Ru"}, "method": {"name": "r²SCAN+rVV10", "program": "dft", "known_error": "In our tests its isomer shifts missed 11 measured ones by 0.06 mm/s on average, of a range of 1.9."}, "notes": ["The parameters are for atoms at rest. Velocities are for the γ ray of 89.4 keV. The coupling is eQVzz, for the excited level's tabulated quadrupole moment Q of +231 mb (Stone, IAEA, INDC(NDS)-0833, 2021).", "The hyperfine field rests on the calculated magnetic order, leaves out its orbital and dipolar parts, which can be as large, and isn't given as a value. In our tests on two oxides, with parallel spins, it was 0.9 and 2.9 times the measured one.", "The isomer shift is against Ru metal, from the density at the nucleus by a straight line that is fitted to the measured shifts of 11 sites. Four of those are complex ions, which we calculated in salts of our own choice. We haven't compared this nucleus's calculated couplings with measured ones.", "The gradients are those of the magnetic state, whose order, uneven filling of the orbitals or slight distortion can give a site a gradient or an asymmetry that the structure's symmetry forbids.", "The gradient at Ru depends on how its open d shell is filled, which spin–orbit coupling, left out here, can change. In our tests on four salts of Fe with nearly degenerate d orbitals, the splittings were mostly 1.6 to 3 times too large.", "The remaining notes are on the crystal's structure and ground state.", "Without a U, the gap in r²SCAN+rVV10 of a compound with moments on an open d shell can be several times too narrow.", "r²SCAN+rVV10 can choose the wrong magnetic order, or give one to a crystal that really has none."], "caution": "The crystal's structure or ground state is in some doubt; see the notes after the results.", "values": {"sites": {"Ru": {"isomer_shift_mm_per_s": -0.38, "quadrupole_coupling_mm_per_s": 1.66, "Vzz_1e21_V_per_m2": 21.5, "asymmetry": 0.05, "Vzz_axis": "at 43° to its shortest bond (to Cl)", "contact_hyperfine_field_T": null}}}, "structure": {"cell": {"a": 6.773, "c": 12.439}, "sites": [["K", "2b", 0, 0, 0], ["Na", "2c", "1/3", "2/3", 0.25], ["Ru", "2d", "2/3", "1/3", 0.25], ["Cl", "12i", 0.0468, 0.3921, 0.6406]], "relaxed_in": "r²SCAN+rVV10", "starting_structure": "a calculated one from the Alexandria database"}, "ground_state": {"method": "r²SCAN+rVV10", "program": "dft", "energy_above_hull_meV_per_atom": 58, "magnetic_order": "antiferromagnetic"}, "notes_on_the_results": {"notes": ["At Ru the calculation gives a contact hyperfine field of size 33.5 T.", "By Löwdin's projections, Ru's d orbitals hold 6.51 electrons, and dxy + dx²−y² − (dxz + dyz)/2 − dz² is +0.61, with z along the axis of Vzz. These counts move charge from anions to cations, so they compare only between sites with like neighbours, and to about 0.03 electron. A positive imbalance makes Vzz more positive, but uneven p orbitals, which aren't counted, often outweigh it.", "The remaining notes are on the crystal's structure and ground state.", "A distortion to a lower symmetry strains the crystal by up to 0.3% and shifts atoms by up to 0.03 Å, which is averaged out in the structure that is given.", "The ground state leaves out spin–orbit coupling, which is strong on Ru, and can change or remove the moments, and with them the order and any gap."]}, "run_times": {"this_property": ["r²SCAN+rVV10 single point with electric field gradients (36 atoms, 48 k-points, spin-polarised): 3.4 min on 16 vCPUs (Intel Xeon).", "r²SCAN+rVV10 single point (36 atoms, 48 k-points, spin-polarised): 3.1 min on 16 vCPUs (Intel Xeon).", "Together these used 1.7 vCPU-hours."]}}